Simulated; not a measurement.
{"formula": "RbY3F10", "space_group": "P6_3mc", "property": "electric field gradients and quadrupole couplings", "method": {"name": "r²SCAN", "program": "dft", "known_error": "In our tests on 74 crystals, 83 quadrupole couplings of various elements lay typically 10% from the measured ones, and within 25% four times in five, though small ones can be far off."}, "notes": ["The gradients are for atoms at rest. Vzz is the tensor's principal value of largest size. A coupling is the size of eQVzz/h, for the isotope's tabulated quadrupole moment Q (Stone, IAEA, INDC(NDS)-0833, 2021). A site's number counts its element's sites in the structure's order.", "The remaining notes are on the crystal's structure and ground state.", "The gap of a halide in r²SCAN is typically 25 to 35% too narrow, by our tests."], "values": {"sites": {"Rb1": {"Vzz_1e21_V_per_m2": 4.52, "asymmetry": 0.0, "Vzz_axis": "along c", "isotope": "87Rb", "quadrupole_coupling_size_MHz": 14.6, "highest_NQR_line_MHz": 7.3}, "Rb2": {"Vzz_1e21_V_per_m2": -0.052, "asymmetry": 0.0, "Vzz_axis": "along c (towards a neighbouring F)", "isotope": "87Rb", "quadrupole_coupling_size_MHz": 0.166, "highest_NQR_line_MHz": 0.083}, "Y1": {"Vzz_1e21_V_per_m2": 3.95, "asymmetry": 0.08}, "Y2": {"Vzz_1e21_V_per_m2": 3.63, "asymmetry": 0.14}, "F1": {"Vzz_1e21_V_per_m2": -2.52, "asymmetry": 0.0}, "F2": {"Vzz_1e21_V_per_m2": -2.24, "asymmetry": 0.0}, "F3": {"Vzz_1e21_V_per_m2": 5.01, "asymmetry": 0.38}, "F4": {"Vzz_1e21_V_per_m2": -2.47, "asymmetry": 0.0}, "F5": {"Vzz_1e21_V_per_m2": 4.96, "asymmetry": 0.25}, "F6": {"Vzz_1e21_V_per_m2": -2.38, "asymmetry": 0.01}, "F7": {"Vzz_1e21_V_per_m2": 4.79, "asymmetry": 0.27}}}, "structure": {"cell": {"a": 8.194, "c": 13.383}, "sites": [["Rb", "2a", 0, 0, 0], ["Rb", "2b", "1/3", "2/3", 0.2423], ["Y", "6c", 0.1742, 0.8258, 0.7486], ["Y", "6c", 0.4941, 0.5059, 0.9882], ["F", "2b", "1/3", "2/3", 0.0327], ["F", "2b", "1/3", "2/3", 0.6997], ["F", "6c", 0.1103, 0.8897, 0.2808], ["F", "6c", 0.184, 0.816, 0.9243], ["F", "6c", 0.2222, 0.7778, 0.451], ["F", "6c", 0.4801, 0.5199, 0.8135], ["F", "12d", 0.0036, 0.3384, 0.6185]], "relaxed_in": "r²SCAN", "starting_structure": "a measured one from the Crystallography Open Database"}, "ground_state": {"method": "r²SCAN", "program": "dft", "energy_above_hull_meV_per_atom": 0, "magnetic_order": "none"}, "run_times": {"this_property": ["r²SCAN single point with electric field gradients (56 atoms, 75 k-points): 23 s on 16 vCPUs (Intel Xeon)."]}}